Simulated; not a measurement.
{"formula": "Zr4CTe5", "space_group": "C2/m", "property": "orbital make-up of the electronic states", "method": {"name": "r²SCAN+rVV10, with Löwdin's projections of the states", "program": "our DFT code", "known_error": "In our tests on 61 crystals, our DFT code and VASP agreed within 0.05 eV on a centre and 1 point on a share nine times in ten, but another choice of orbitals often changes a share by 10 to 60% of itself, and typically moves a centre by 0.1 eV, or by 0.3 for an early metal's d and 0.7 for a metal's p."}, "notes": ["Our DFT code projects the states on free atoms' orbitals, made orthogonal by Löwdin's method, and our own script averages over energy, so counts and shares are approximate.", "A shell's centre is the mean energy of the middle 80% of its filled states, over all its element's atoms, and its marks are the means around their 10% and 90% points. Its count includes its share of the bonds, so a formally empty shell has one too.", "Energies are from the Fermi level, and states are counted down to −17 eV. A shell may have gaps between its marks, so its centre is a mean and needn't be a level. Weight in a distant band can pull a mark far out, and the centre too.", "Densities of states are of both spins, and are converged to about 5%, except beside narrow peaks and in dips. Those at the Fermi level are averaged over about 0.1 eV, so beside a steep edge they take in its tail.", "The rest of the states lies in shells that aren't named, such as most elements' outer s, or in no orbital, as between the atoms. Most metals' empty p shells aren't projected on, so their neighbours' counts and shares take in part of that weight.", "These states are calculated without spin–orbit coupling, which would split Te 5p."], "values": {"filled_shells": {"Zr 4d": {"electrons_per_atom": 3.0, "centre_eV": null, "lower_mark_eV": null, "upper_mark_eV": -0.5}, "C 2p": {"electrons_per_atom": 3.4, "centre_eV": -3.15, "lower_mark_eV": -4.4, "upper_mark_eV": -2.3}, "Te 5s": {"electrons_per_atom": 1.8, "centre_eV": -11.09, "lower_mark_eV": -11.9, "upper_mark_eV": -8.2}, "Te 5p": {"electrons_per_atom": 4.3, "centre_eV": -2.7, "lower_mark_eV": -4.6, "upper_mark_eV": -0.8}}, "states_at_the_fermi_level_per_eV_per_atom": 0.53, "mean_states_per_eV_per_atom_in_ranges_from_the_fermi_level": {"−1.5 to 0 eV": 0.54, "−0.3 to 0 eV": 0.46, "0 to 0.3 eV": 0.45, "0 to 1.5 eV": 0.33}, "shares_at_the_fermi_level_percent": {"Zr 4d": 58, "Te 5p": 38, "C 2p": 1, "Te 5s": 1, "the rest": 3}, "states_at_the_fermi_level_per_eV_per_atom_of_its_element": {"Zr 4d": 0.76, "C 2p": 0.056, "Te 5s": 0.006, "Te 5p": 0.4}}, "structure": {"cell": {"a": 17.272, "b": 3.727, "c": 7.909, "beta": 102.39}, "sites": [["Zr", "4i", 0.1373, 0, 0.0679], ["Zr", "4i", 0.4984, 0, 0.2028], ["C", "2a", 0, 0, 0], ["Te", "2c", 0, 0, 0.5], ["Te", "4i", 0.3279, 0, 0.184], ["Te", "4i", 0.3343, 0, 0.6535]], "relaxed_in": "r²SCAN+rVV10", "starting_structure": "a calculated one from the Alexandria database"}, "ground_state": {"method": "r²SCAN+rVV10", "program": "our DFT code", "energy_above_hull_meV_per_atom": 75, "magnetic_order": "none"}, "notes_on_the_results": {"notes": ["Part of Zr 4d lies far down, among the s bands, which pull its lower mark down to −7.5 eV, and can pull its centre too, which comes out at −2.56 eV, so neither is given as a value.", "Within 1.5 eV of the Fermi level the density of states, per eV and atom and averaged over about 0.1 eV, is highest (0.88) at the lower end of that range. Within 1.5 eV of the Fermi level it is lowest (0.26) at +0.40 eV."]}, "run_times": {"this_property": ["Our DFT code, r²SCAN+rVV10 single point with density of states (10 atoms, 500 k-points, 2,916-point k-mesh for the density of states): 78 s on 16 vCPUs (AMD EPYC)."]}}